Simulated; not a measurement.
{"material": "LaOsGe3", "space_group": "I4mm (107)", "method": "Plane-wave PAW DFT in our DFT code, on a perfect, fully ordered crystal, which may really be disordered, or stable only at another pressure or temperature. The main method, r²SCAN, relaxed it at 0 K within its space group, and searched its primitive cell for a lower electronic or magnetic state. Its Fermi surface is in r²SCAN, PBEsol, LAK (the meta-GGA of Lebeda, Aschebrock and Kümmel), HSE06 and r²SCAN with spin–orbit coupling, all from that structure and any moments, with no further search. Spin–orbit coupling is left out unless it's named. The interpolated bands were cut into sheets at a row of energies, for a thermal mean at 295 K, and Chambers's formula was summed over the electrons' semiclassical orbits on them, without magnetic breakdown. Except in any section on phonons, the scattering isn't calculated. Every state is assumed to have either the same mean free path λ or the same relaxation time, whose size then cancels from the weak-field Hall coefficient.", "definitions": "The Hall tensor R is that of E = (R B) × J, and is negative for electrons. Its mean is a third of its trace. The Hall density is 1/|eR|, from that mean, and counts the carriers only for a single round pocket. ρλ is the resistivity times an equal path, and its mean is that of the mean conductivity. The Hall mobility is the size of the mean R over the mean resistivity, so in an anisotropic metal it mixes directions. It's left out where the anisotropy is extreme, or puts it above the mobility for every choice of axes. The ballistic conductance is per area of the named plane. x lies along a, y in the plane of a and b, and z at right angles to both.", "tests": "Our tests, as shares of a Hall tensor's largest component (or of 0.5e-10 m³/C, if that is more), for assumed scattering: in the main method, finer meshes and sheets moved about 4,000 metals' tensors at 0 K by a median 0.3%, about one in 100 by over 10%, and the worst by 56%. Our own sum over the triangles stands in for the orbits where the usual sheets failed, where ρλ differs over tenfold between directions, or where the tensors at 0 and 295 K lie very far apart. In PBEsol, VASP with BoltzTraP2 repeated 131 cells of up to 8 atoms within a median 2.5% for equal paths and 5% for equal times, though a tenth were over about 20% off, and the worst 73%. The finer settings moved the mean transverse magnetoresistance at 100 T nm by a median 0.3% of itself and up to 20%, where it's over 0.001%. HSE06's k-mesh is twice as coarse as the others', and neither it nor the phonons' meshes were tested.", "lab_check": "Our Hall coefficients missed their lab check, which was fixed beforehand for equal paths. In 15 nonmagnetic compounds at room temperature, two of them silicides and none an aluminide, the main method's differed from the measured ones by a median 59%, with one sign wrong, and 5 of 14 elements' signs were wrong too. For equal times the compounds' differed by 57%, with no sign wrong. With the phonons' own scattering they differed by 39%, with no sign wrong, in the 14 that gave a value. Most of the measurements are of films or were read off figures, and three doubtful ones were left out. Other studies of three of our worst misses, which we looked for only afterwards, differ from those used by up to tenfold and lie nearer to ours, so these figures may overstate our errors up to twofold.", "series": ["Crystals in I4mm with 1+2 Ge, 1 La and 1 X in the primitive cell: Hall coefficients"], "doubts": ["Some of these results are doubtful; see the notes after them."], "with_the_phonons'_scattering": "Its phonons weren't calculated, so its stability is unchecked too.", "Hall_coefficient_at_295_K_for_assumed_scattering_1e-10_m3_C": {"r²SCAN": {"equal_mean_free_paths": {"field along a": 0.069, "field along c": 1.68, "mean": 0.605}, "equal_relaxation_times": {"field along a": 3.54, "field along c": 4.5, "mean": 3.86}}, "PBEsol": {"equal_mean_free_paths": {"field along a": 0.124, "field along c": 1.66, "mean": 0.635}, "equal_relaxation_times": {"field along a": 3.46, "field along c": 4.74, "mean": 3.89}}, "LAK": {"equal_mean_free_paths": {"field along a": 0.153, "field along c": 1.58, "mean": 0.629}, "equal_relaxation_times": {"field along a": 3.58, "field along c": 4.37, "mean": 3.84}}, "HSE06": {"equal_mean_free_paths": {"field along a": 0.388, "field along c": 2.24, "mean": 1.0}, "equal_relaxation_times": {"field along a": 3.35, "field along c": 4.84, "mean": 3.85}}, "r²SCAN with spin–orbit coupling": {"equal_mean_free_paths": {"field along a": 0.915, "field along c": 1.36, "mean": 1.06}, "equal_relaxation_times": {"field along a": 4.07, "field along c": 3.26, "mean": 3.8}}}, "its_mean_for_equal_paths": {"sign": "All 5 methods with a value have it positive, though they share that assumption.", "range_across_methods_1e-10_m3_C": 0.455, "as_percent_of_their_mean_size": 58.0}, "from_that_mean": {"r²SCAN": {"sign": "as of holes", "Hall_density_1e22_per_cm3": 10.3, "Hall_density_per_atom": 2.08, "Hall_mobility_for_each_nm_of_path_cm2_V_s": 0.307}, "PBEsol": {"sign": "as of holes", "Hall_density_1e22_per_cm3": 9.83, "Hall_density_per_atom": 1.98, "Hall_mobility_for_each_nm_of_path_cm2_V_s": 0.322}, "LAK": {"sign": "as of holes", "Hall_density_1e22_per_cm3": 9.93, "Hall_density_per_atom": 2.0, "Hall_mobility_for_each_nm_of_path_cm2_V_s": 0.319}, "HSE06": {"sign": "as of holes", "Hall_density_1e22_per_cm3": 6.21, "Hall_density_per_atom": 1.25, "Hall_mobility_for_each_nm_of_path_cm2_V_s": 0.49}, "r²SCAN with spin–orbit coupling": {"sign": "as of holes", "Hall_density_1e22_per_cm3": 5.87, "Hall_density_per_atom": 1.19, "Hall_mobility_for_each_nm_of_path_cm2_V_s": 0.524}}, "by_band_in_r²SCAN_for_equal_paths": {"about": "The bands near the Fermi level, upwards in energy, but for those with next to no part. Two that a screw axis sticks together on a face of the zone count as one.", "bands": [{"percent_of_the_conductivity": 18.2, "part_of_the_mean_Hall_coefficient_1e-10_m3_C": 1.68}, {"percent_of_the_conductivity": 73.2, "part_of_the_mean_Hall_coefficient_1e-10_m3_C": 1.25}, {"percent_of_the_conductivity": 8.5, "part_of_the_mean_Hall_coefficient_1e-10_m3_C": -2.33}]}, "magnetoresistance": {"about": "The rise of the resistivity in a field, in % and to no finer than 0.001, for equal paths. It depends only on the field times the path. A mean is over fields and currents along x, y and z. These values have no lab check.", "transverse_mean": {"r²SCAN": {"100 T nm": 0.55, "1000 T nm": 26.0}, "PBEsol": {"100 T nm": 0.57, "1000 T nm": 26.0}, "LAK": {"100 T nm": 0.54, "1000 T nm": 25.0}, "HSE06": {"100 T nm": 0.53, "1000 T nm": 24.0}, "r²SCAN with spin–orbit coupling": {"100 T nm": 0.61, "1000 T nm": 24.0}}, "longitudinal_mean": {"r²SCAN": {"100 T nm": 0.18, "1000 T nm": 7.2}, "PBEsol": {"100 T nm": 0.19, "1000 T nm": 7.8}, "LAK": {"100 T nm": 0.17, "1000 T nm": 7.2}, "HSE06": {"100 T nm": 0.16, "1000 T nm": 7.4}, "r²SCAN with spin–orbit coupling": {"100 T nm": 0.21, "1000 T nm": 7.7}}, "in_r²SCAN_at_100_T_nm": {"field along x": {"current along x": 0.22, "current along y": 0.8, "current along z": 0.55}, "field along y": {"current along x": 0.8, "current along y": 0.22, "current along z": 0.55}, "field along z": {"current along x": 0.3, "current along y": 0.3, "current along z": 0.097}}}, "Fermi_surface": {"r²SCAN": {"rho_lambda_1e-16_ohm_m2": {"along a": 25.7, "along c": 13.4, "mean": 19.7}, "mean_speed_1e5_m_s": 5.65, "ballistic_conductance_1e15_S_m2": {"(001)": 0.472, "(100)": 0.319, "(110)": 0.308, "(101)": 0.358, "(111)": 0.331}}, "PBEsol": {"rho_lambda_1e-16_ohm_m2": {"along a": 25.6, "along c": 13.5, "mean": 19.7}, "mean_speed_1e5_m_s": 5.35, "ballistic_conductance_1e15_S_m2": {"(001)": 0.469, "(100)": 0.319, "(110)": 0.311, "(101)": 0.356, "(111)": 0.333}}, "LAK": {"rho_lambda_1e-16_ohm_m2": {"along a": 25.7, "along c": 13.5, "mean": 19.7}, "mean_speed_1e5_m_s": 5.78, "ballistic_conductance_1e15_S_m2": {"(001)": 0.469, "(100)": 0.318, "(110)": 0.306, "(101)": 0.357, "(111)": 0.33}}, "HSE06": {"rho_lambda_1e-16_ohm_m2": {"along a": 26.7, "along c": 14.0, "mean": 20.5}, "mean_speed_1e5_m_s": 6.56, "ballistic_conductance_1e15_S_m2": {"(001)": 0.452, "(100)": 0.307, "(110)": 0.296, "(101)": 0.345, "(111)": 0.318}}, "r²SCAN with spin–orbit coupling": {"rho_lambda_1e-16_ohm_m2": {"along a": 27.1, "along c": 13.5, "mean": 20.3}, "mean_speed_1e5_m_s": 5.38, "ballistic_conductance_1e15_S_m2": {"(001)": 0.462, "(100)": 0.302, "(110)": 0.294, "(101)": 0.345, "(111)": 0.32}}}, "at_0_K": {"Hall_coefficient_1e-10_m3_C": {"r²SCAN": {"equal_mean_free_paths": {"field along a": -0.349, "field along c": 1.58, "mean": 0.293}, "equal_relaxation_times": {"field along a": 3.46, "field along c": 4.5, "mean": 3.81}}}, "largest_change_of_a_component_with_finer_meshes_and_sheets_in_r²SCAN": {"equal_mean_free_paths": {"1e-10_m3_C": 0.001, "percent_of_the_largest_component": 0.0}, "equal_relaxation_times": {"1e-10_m3_C": 0.001, "percent_of_the_largest_component": 0.0}}}, "copper_calculated_likewise": {"Hall_coefficient_at_295_K_1e-10_m3_C": {"with_the_phonons'_scattering": {"r²SCAN": -0.399, "PBEsol": -0.389, "RPBE": -0.477}, "equal_mean_free_paths": {"r²SCAN": -0.357, "PBEsol": -0.358, "LAK": -0.35, "HSE06": -0.375}, "equal_relaxation_times": {"r²SCAN": -0.452, "PBEsol": -0.453, "LAK": -0.444, "HSE06": -0.472}}, "transverse_magnetoresistance_at_100_T_nm_percent": {"r²SCAN": 0.027, "PBEsol": 0.027, "LAK": 0.027, "HSE06": 0.028}}, "structure_in_r²SCAN": {"conventional_cell": {"lengths_A": [4.4521, 4.4521, 10.1807], "angles_deg": [90.0, 90.0, 90.0]}, "primitive_vectors_A": [[-2.2261, 2.2261, 5.0904], [2.2261, -2.2261, 5.0904], [2.2261, 2.2261, -5.0904]], "fractional_sites": [["La", 0.0001, 0.0001, 0.0], ["Os", 0.3395, 0.3395, 0.0], ["Ge", 0.5724, 0.5724, 0.0], ["Ge", 0.7389, 0.2389, 0.5], ["Ge", 0.2389, 0.7389, 0.5]]}, "notes_on_the_results": {"doubts": ["In r²SCAN its bands' parts of the mean Hall coefficient for equal paths nearly cancel, so unequal scattering could change even its sign."]}, "run_times": ["r²SCAN relaxation of the crystal, with a search for lower electronic states, in our DFT code (5 atoms): 332 s on 32 vCPUs (AMD EPYC).", "r²SCAN Fermi sheets at 295 K, with their orbits in a magnetic field, in our DFT code (5 atoms): 52 s on 16 vCPUs (AMD EPYC).", "r²SCAN Fermi sheets at 0 K, with their orbits in a magnetic field, in our DFT code, 2 runs (5 atoms): 24 to 99 s each on 16 vCPUs (AMD EPYC, Intel Xeon).", "PBEsol Fermi sheets at 295 K, with their orbits in a magnetic field, in our DFT code (5 atoms): 32 s on 16 vCPUs (AMD EPYC).", "LAK Fermi sheets at 295 K, with their orbits in a magnetic field, in our DFT code (5 atoms): 67 s on 16 vCPUs (Intel Xeon).", "HSE06 Fermi sheets at 295 K, with their orbits in a magnetic field, in our DFT code (5 atoms): 134 s on 16 vCPUs (AMD EPYC 9755).", "r²SCAN with spin–orbit coupling Fermi sheets at 295 K, with their orbits in a magnetic field, in our DFT code (5 atoms): 185 s on 16 vCPUs (AMD EPYC)."]}